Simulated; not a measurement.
{"formula": "ErPdBi", "space_group": "F-43m", "property": "relaxed structure and ground state", "method": {"name": "r²SCAN+D3", "program": "our DFT code", "in_general": "The crystal is relaxed with density functional theory in our DFT code, a plane-wave PAW code, using r²SCAN+D3, with spin. That is r²SCAN, a meta-GGA functional, with the D3(BJ) correction for dispersion forces. DFT starts from a learned potential's guess (PET-MAD or PET-OMat) where that lies near the starting structure, and from the starting structure too where the guess goes far. A few collinear magnetic orders are tried wherever a moment survives, and the relaxation keeps the starting symmetry unless such an order lowers it. All this is at 0 K, for perfectly ordered crystals, without zero-point energy, spin–orbit coupling or a Hubbard U. D3 adds an attraction between pairs of atoms, whose strength goes by their elements and their numbers of neighbours. It is used with Becke–Johnson damping and without its three-body term. D4 has one, but its pair terms differ too, since they depend on charges and have other fitted numbers. In the binding between layers, chains or molecules, that difference outweighed the triples in about half of 38 crystals that we compared. For some elements the pairs' strength can change abruptly with the number of neighbours, which put steps of up to 75 meV per atom in the energies of their measured crystals as we scaled the cells. Such steps turned up with Cr, Mn, Fe, Co, Ni, Ge, Mo, Tc, Ru, Pd, In, Sn, W, Re, Tl and Pb, though seldom with some of them.", "caveats": ["Holding 4f in the core leaves false steps in formation energy. Beyond La's own error against measurement, our sesquioxides in plain r²SCAN are bound too weakly by 0.4 eV for each Pr, 0.25 for Nd and 0.1 for Sm, and too strongly by up to 0.1 for Tb to Er and 0.2 for Tm.", "The steps are smaller in alloys. The energy above competing phases mostly cancels these steps. A frozen 4f shell overstates the lanthanides' contraction. In our r²SCAN tests against measured cells, insulators' volumes were typically 2% too large with Pr or Nd and 1 to 2% too small with Dy to Tm, against 0.5% too large with Y, La or Lu.", "Our PAW files hold the 4f electrons of Er in the core, as those of a trivalent ion, so its 4f moments and levels are left out unless a method treats that shell by name."]}, "notes": ["Er is calculated as trivalent, with its 4f electrons held in the core, so their moment and levels are left out. Its PAW file is pslibrary's, regenerated by Quantum ESPRESSO 7.5's atomic code with an added f projector that was set by agreement with VASP.", "Holding 4f in the core leaves false steps in formation energy. Beyond La's own error against measurement, our sesquioxides in plain r²SCAN are bound too weakly by 0.4 eV for each Pr, 0.25 for Nd and 0.1 for Sm, and too strongly by up to 0.1 for Tb to Er and 0.2 for Tm. Gd's and Lu's, with 4f in the valence, are 0.15 and 0.2 too weak on that scale. The steps are smaller in alloys. The energy above competing phases mostly cancels these steps. A frozen 4f shell overstates the lanthanides' contraction. In our r²SCAN tests against measured cells, insulators' volumes were typically 2% too large with Pr or Nd and 1 to 2% too small with Dy to Tm, against 0.5% too large with Y, La or Lu.", "The dispersion term of r²SCAN+D3 can change abruptly with an atom's number of neighbours. As we scaled measured crystals' cells, this put steps of up to 2 meV per atom in the energies of some with Pd. We didn't check this crystal or its elements' references for such a step. One could make its cell and energy wrong."], "values": {"volume_Å3_per_atom": 23.92, "density_g_per_cm3": 11.17, "formation_energy_eV_per_atom": -1.048, "band_gap_eV": 0.0, "magnetic_order_without_4f_moments": "none"}, "structure": {"cell": {"a": 6.596}, "sites": [["Er", "4a", 0, 0, 0], ["Pd", "4c", 0.25, 0.25, 0.25], ["Bi", "4b", 0.5, 0.5, 0.5]], "relaxed_in": "r²SCAN+D3", "starting_structure": "a calculated one from the Materials Project", "before_relaxation": {"space_group": "F-43m", "cell": {"a": 6.642}, "sites": [["Er", "4a", 0, 0, 0], ["Pd", "4c", 0.25, 0.25, 0.25], ["Bi", "4b", 0.5, 0.5, 0.5]]}}, "notes_on_the_results": {"notes": ["Relaxed ErPdBi: space group F-43m, 3 atoms in the primitive cell, 23.92 Å³ per atom, 11.17 g/cm³", "Neighbours: Er has 4 Pd at 2.86 Å and 6 Bi at 3.30 Å. Pd has 4 Er at 2.86 Å and 4 Bi at 2.86 Å. Bi has 4 Pd at 2.86 Å and 6 Er at 3.30 Å.", "Formation energy: −1.048 eV per atom, from hcp Er (space group P6_3/mmc, with weak ferromagnetic 5d moments in r²SCAN+D3), fcc Pd (space group Fm-3m, ferromagnetic in r²SCAN+D3, unlike the real metal; the moments lower it by about 10 meV per atom) and rhombohedral Bi (space group R-3m).", "Magnetism: no moments. No lower state came from starting with parallel spins. Er's 4f moment is left out, since its 4f electrons are held in the core.", "Band gap (r²SCAN+D3): none, or under 0.05 eV, as the valence and conduction bands touch or nearly do. They are at most 0.03 eV apart, and the search goes no further. The density of states at the Fermi level, averaged over about 0.1 eV, is under 0.02 per eV per atom."]}, "run_times": {"this_calculation": ["The learned potential PET-OMat, first guess at the structure, which DFT may not use (3 atoms): 15 s on 4 vCPUs (AMD EPYC).", "Our DFT code, r²SCAN+D3 single point, 4 runs (3 atoms): from 5 s (432 k-points, light settings) to 7 s (432 k-points, spin-polarised, light settings) on 4 vCPUs (Intel Xeon), summing to 25 s.", "Our DFT code, r²SCAN+D3 relaxation, 2 runs (3 atoms): 8 s (8×8×8 k-mesh, 4 steps) and 20 s (14×14×14 k-mesh, 5 steps) on 4 vCPUs (Intel Xeon).", "Our DFT code, r²SCAN+D3 single point with band energies, 3 runs (3 atoms, 9×9×9 k-mesh): from 6 s (bands at 2 k-points) to 14 s (bands at 332 k-points) on 4 vCPUs (Intel Xeon), summing to 30 s.", "s-dftd3, D3 dispersion energies at several volumes (3 atoms): 1 s on 4 vCPUs (AMD EPYC).", "Together these used 6.6 vCPU-minutes."]}}